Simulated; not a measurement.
{"formula": "MnV(PO4)2F2", "space_group": "P-1", "property": "dielectric response", "method": {"name": "r²SCAN+U (U = 1.7 eV on Mn and 1 eV on V) finite displacements for the vibrations and the Born charges, by forces and Berry phases, and HSE06 perturbation theory for the electronic permittivity, at 0 K, in its magnetic order", "program": "dft", "known_error": "In our tests of this method on magnetic insulators in which HSE06 gave a value, most of them with a U, the electronic permittivity was typically 5% from the measured one (12 crystals, whose mean errors reached 10%), and the static one typically 7% (15, many measured at room temperature, whose mean errors reached 21%)."}, "notes": ["The indices and the reflectance, at normal incidence, hold well below the gap and above the vibrations, and the polarisability is by Clausius and Mossotti's relation. A single permittivity is a mean over directions, and the single index and the reflectance follow from the mean electronic permittivity. The principal indices are listed lowest first, and the birefringence is their spread.", "Tensors have x along a and y in the plane of a and b, and a Born tensor is that of the atom at its site's listed position, with a row for each direction of the field. An element's sites are numbered in the structure's order.", "The listed frequencies are harmonic, at Γ and transverse, with each degenerate set given once. Stability away from Γ wasn't calculated.", "The remaining notes are on the crystal's structure and ground state.", "In our tests on oxides, the gap in r²SCAN with a U missed measured ones by 0.5 eV on average, and was about as often too wide as too narrow.", "r²SCAN+U can choose the wrong magnetic order, or give one to a crystal that really has none."], "caution": "Some of these results are doubtful; see the notes after them.", "structure": {"cell": {"a": 5.041, "b": 5.091, "c": 7.235, "alpha": 109.17, "beta": 106.01, "gamma": 93.11}, "sites": [["Mn", "1a", 0, 0, 0], ["V", "1h", 0.5, 0.5, 0.5], ["P", "2i", 0.0772, 0.3747, 0.7471], ["O", "2i", 0.1463, 0.1391, 0.8281], ["O", "2i", 0.156, 0.6645, 0.9146], ["O", "2i", 0.2418, 0.3602, 0.5925], ["O", "2i", 0.2376, 0.6823, 0.3774], ["F", "2i", 0.3843, 0.1936, 0.263]], "relaxed_in": "r²SCAN+U (U = 1.7 eV on Mn and 1 eV on V)", "starting_structure": "a calculated one from the Materials Project"}, "values": {"static_permittivity": 17.0, "electronic_permittivity": 3.98, "ionic_permittivity": 13.0, "refractive_index": 2.0, "principal_refractive_indices": [1.808, 1.996, 2.168], "birefringence": 0.36, "reflectance_below_the_gap": 0.111, "electronic_polarisability_Å3_per_formula_unit": 19.8, "static_permittivity_tensor": [[30.7, 1.83, 0], [1.83, 8.82, -1.54], [0, -1.54, 11.5]], "electronic_permittivity_tensor": [[4.57, 0.15, -0.23], [0.15, 3.64, -0.42], [-0.23, -0.42, 3.74]], "born_charges_e": [{"site": "Mn", "mean": 3.72, "tensor": [[2.46, -0.16, -0.17], [0.61, 4.6, -0.48], [-0.81, 0.32, 4.08]]}, {"site": "V", "mean": 6.62, "tensor": [[9.19, 0.19, 0.59], [0.65, 5.13, 0.07], [-0.49, -1.77, 5.55]]}, {"site": "P", "mean": 5.21, "tensor": [[6.17, 0.71, -1.21], [-0.41, 4.79, -0.81], [0.42, -0.9, 4.68]]}, {"site": "O1", "mean": -2.15, "tensor": [[-1.35, -0.64, 0.44], [-0.26, -3.22, 1.22], [0.18, 1.38, -1.87]]}, {"site": "O2", "mean": -1.95, "tensor": [[-1.51, 0.52, 0.46], [0.46, -2.25, -0.77], [0.29, -1.02, -2.09]]}, {"site": "O3", "mean": -2.65, "tensor": [[-4.69, -1.79, 1.92], [-1.06, -1.55, 0.67], [1.45, 0.93, -1.71]]}, {"site": "O4", "mean": -2.35, "tensor": [[-3.61, 1.29, -1.43], [0.83, -1.69, 0.69], [-1.29, 0.99, -1.75]]}, {"site": "F", "mean": -1.29, "tensor": [[-0.84, -0.1, -0.38], [-0.2, -0.95, -0.8], [-0.4, -0.65, -2.07]]}], "infrared_active_frequencies_cm-1": [124, 153, 190, 219, 230, 250, 280, 300, 321, 373, 397, 446, 478, 563, 587, 611, 654, 860, 965, 1058, 1073], "permittivity_that_each_adds": [0.04, 0.87, 0.24, 3.1, 1.33, 2.28, 0.83, 0.14, 0.36, 1.28, 0.17, 0.11, 0.41, 0.17, 0.24, 0.01, 0.05, 0.7, 0.38, 0.04, 0.27], "other_optical_frequencies_cm-1": [115, 134, 155, 207, 262, 289, 327, 390, 413, 438, 513, 548, 594, 607, 881, 1050, 1075, 1121], "highest_polar_longitudinal_frequency_cm-1": 1219}, "ground_state": {"method": "r²SCAN+U", "program": "dft", "energy_above_hull_meV_per_atom": 18, "magnetic_order": "antiferromagnetic"}, "notes_on_the_results": {"notes": ["Those differ slightly, which adds to the error of any difference between the runs, and can by itself fail a check.", "Perturbation theory here doesn't take r²SCAN with spin, so the electronic permittivity is HSE06's, on the same structure. The field's k-mesh was a little too coarse. So HSE06's response is corrected by half of the change that PBEsol+U shows from that mesh to a converged one, since HSE06's electronic permittivity changed by about that share in our tests. Uncorrected, the mean electronic permittivity is 3.93.", "Of the 13.0 that the ions add to the mean permittivity, 3.10 comes from the vibration at 219 cm⁻¹ (kinetic energy 53% F, 18% O and 14% V), 2.28 from that at 250 cm⁻¹ (55% O, 21% F and 21% V) and 1.33 from that at 230 cm⁻¹ (53% F, 24% O and 15% Mn). The lowest vibration that adds 0.1 or more is at 153 cm⁻¹ (39% Mn, 33% O, 11% V and 11% F), and adds 0.87. The polar vibrations' mean frequency, weighted by what each adds and taken over inverse squares, is 254 cm⁻¹.", "The lowest optical vibration's kinetic energy is 50% O, 31% F and 19% P, and the highest one's 66% O and 33% P.", "The structure's symmetry forbids piezoelectricity.", "For comparison, the crystal was relaxed again and calculated wholly in PBEsol, with a U of 3.9 eV on Mn and 2.4 eV on V. Its volume there is 1.5% larger. Its gap on the k-mesh is then 1.48 eV. That gives a mean electronic permittivity of 4.92 and a static one of 18.6, with the lowest vibration at 107 cm⁻¹. That relaxation, and any run in PBEsol with phonons or Berry phases, count in this record's times, but not in its values."]}, "run_times": {"this_property": ["r²SCAN+U finite-difference Γ-point phonons with their ground state (28 atoms, 48 k-points, spin-polarised): 22 min on 16 vCPUs (AMD EPYC).", "r²SCAN+U single point with Berry-phase polarisation, 43 runs (28 atoms, 108 k-points, spin-polarised): 33 to 72 s each on 16 vCPUs, summing to 36 min.", "HSE06 single point (28 atoms, 16 k-points, spin-polarised): 5.2 min on 16 vCPUs (AMD EPYC).", "HSE06 DFPT permittivity and Born charges with their ground state (28 atoms, 16 k-points, spin-polarised): 34 min on 32 vCPUs (AMD EPYC).", "PBEsol+U single point, 4 runs (28 atoms, spin-polarised): from 12 s (32 k-points) to 25 s (120 k-points) on 16 vCPUs (AMD EPYC), summing to 74 s.", "PBEsol+U search for the lowest filling of the orbitals (28 atoms, 9 k-points, spin-polarised, light settings): 17 s on 4 vCPUs (AMD EPYC).", "PBEsol+U single point with band energies, 4 runs (28 atoms, 120 k-points, spin-polarised): from 24 s (bands at 103 k-points) to 43 s (bands at 67 k-points) on 16 vCPUs (AMD EPYC), summing to 2.4 min.", "PBEsol+U DFPT permittivity and Born charges with their ground state (28 atoms, 16 k-points, spin-polarised): 2.6 min on 16 vCPUs (AMD EPYC).", "PBEsol+U DFPT permittivity and Born charges with their ground state (28 atoms, 72 k-points, further k-points of its own for the field's response, spin-polarised): 3.1 min on 16 vCPUs (AMD EPYC).", "PBEsol+U relaxation (28 atoms, 32 k-points, spin-polarised, 7 steps): 25 s on 16 vCPUs (AMD EPYC).", "PBEsol+U DFPT Γ-point phonons, permittivity and Born charges with their ground state (28 atoms, 72 k-points, further k-points of its own for the field's response, spin-polarised): 7.1 min on 16 vCPUs (AMD EPYC).", "Together these used 39 vCPU-hours."]}}